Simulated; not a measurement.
{"formula": "Li3CePa2Se6", "space_group": "C2/m", "property": "relaxed structure and formation energy", "method": {"name": "r²SCAN", "program": "dft", "known_error": "On compounds of Pa to Cm in our tests, with or without rVV10, it missed over 50 measured formation enthalpies by 0.07 to 0.08 eV per atom and 147 volumes by 2.2% on average. Its competing phases and elements may have used any of our builds. Put on one zero, their energies agreed within 0.13 meV per atom in nine of ten, but about one magnetic run in fifty ended in another state."}, "notes": ["A learned potential took the relaxation's first steps, and DFT finished it. No distortion of lower symmetry was looked for, except any that an order of spins or orbitals brings, so the crystal may be unstable against one.", "The values with spin–orbit coupling rest on a further run, with no atom moved and the spins started along c. All the others leave it out. With Pa to Cm we haven't tested the coupling's effect on the formation energy against measurement, and it can differ much between functionals and between programs.", "The hull is built from a list of measured and predicted phases of these elements, in the same method. Most of those were relaxed by a learned potential and then loosely by DFT, which in a few left the potential's cell as it was.", "In our tests the cohesive energies of Th to Cm missed by up to 1 eV per atom.", "A label such as Li1 counts that element's sites, in the structure's order.", "The formation energy is relative to bcc Li, fcc Ce, tetragonal Pa and trigonal Se.", "Our list of phases has no other structure of this formula, so none was compared.", "Few compounds of Pa have been made, so a missing competing phase is likelier than usual.", "r²SCAN leaves the 4f electron of trivalent Ce at the Fermi level, which can make an insulator a metal. A partly filled 4f shell has several states in r²SCAN, and a calculation can end in one that is up to 0.1 eV per atom above the lowest.", "A partly filled 5f shell has several states in r²SCAN, and a calculation can end in one that is up to 0.1 eV per atom above the lowest, with another gap and another ranking of the magnetic orders.", "The moments on protactinium are the spins alone, without the orbital moment, which opposes the spin and is usually as large or larger. The real moments on protactinium, and their order, may be quite different, or they may vanish.", "Protactinium has no stable isotope, so this crystal is radioactive.", "r²SCAN can give a metal moments that are too large, or that the real one lacks, and can choose the wrong order.", "The moment on Ce is the spin alone, without the orbital moment, which opposes the spin and is usually larger."], "caution": "Some of these results are doubtful; see the notes after them.", "structure": {"cell": {"a": 7.111, "b": 12.266, "c": 7.062, "beta": 109.47}, "sites": [["Li", "2a", 0, 0, 0], ["Li", "4g", 0, 0.3333, 0], ["Ce", "2d", 0, 0.5, 0.5], ["Pa", "4h", 0, 0.1606, 0.5], ["Se", "4i", 0.2521, 0, 0.7714], ["Se", "8j", 0.2446, 0.1731, 0.2426]], "relaxed_in": "r²SCAN", "before_relaxation": {"source": "a calculated one from the Alexandria database", "space_group": "C2/m", "cell": {"a": 7.032, "b": 12.169, "c": 7.059, "beta": 109.42}, "sites": [["Li", "2a", 0, 0, 0], ["Li", "4g", 0, 0.3344, 0], ["Ce", "2d", 0, 0.5, 0.5], ["Pa", "4h", 0, 0.1656, 0.5], ["Se", "4i", 0.248, 0, 0.7657], ["Se", "8j", 0.2421, 0.171, 0.238]]}}, "values": {"formation_energy_eV_per_atom": -1.621, "energy_above_hull_meV_per_atom": 43, "cohesive_energy_eV_per_atom": 4.67, "band_gap_eV": 0.0, "states_at_fermi_level_per_eV_per_atom": 0.33, "unenhanced_sommerfeld_coefficient_mJ_per_K2_per_mol_of_atoms": 0.77, "density_g_per_cm3": 6.27, "volume_Å3_per_atom": 24.2, "magnetic_order": "antiferromagnetic", "kind_of_order_is_decided_in_this_method": true, "net_moment_μB_per_formula_unit": 0.0, "formation_energy_with_spin_orbit_eV_per_atom": -1.618, "band_gap_with_spin_orbit_eV": 0.0, "states_at_fermi_level_with_spin_orbit_per_eV_per_atom": 0.4, "dimensions_of_bonding": 3, "is_polar": false, "nearest_neighbours_Å": {"Li–Se": 2.78, "Pa–Se": 2.91, "Ce–Se": 2.99}, "neighbours": {"Li1": "6 Se (2 at 2.78 and 4 at 2.91 Å) [LiSe₆ octahedron, angles 86 to 94°]", "Li2": "6 Se (2 at 2.80, 2 at 2.83 and 2 at 2.88 Å) [LiSe₆ octahedron, angles 87 to 94°]", "Ce": "6 Se (4 at 2.99 and 2 at 3.01 Å) [CeSe₆ octahedron]", "Pa": "6 Se (4 at 2.91 and 2 at 2.93 Å) [PaSe₆ octahedron, angles 87 to 95°]", "Se1": "3 Li (1 at 2.78 and 2 at 2.83 Å), 2 Pa at 2.91 Å and 1 Ce at 3.01 Å", "Se2": "3 Li (1 at 2.80, 1 at 2.88 and 1 at 2.91 Å), 2 Pa at 2.91 and 2.93 Å and 1 Ce at 2.99 Å"}, "shortest_distances_of_other_pairs_Å": {"Pa–Pa": 3.94}, "lowest_mixture_of_other_formulas": [{"formula": "Li2Se", "space_group": "Fm-3m", "share_of_atoms": 0.357, "formation_energy_eV_per_atom": -1.429, "structure_is_from": "the Materials Project"}, {"formula": "Pa2Se3", "space_group": "Pnma", "share_of_atoms": 0.357, "formation_energy_eV_per_atom": -1.596, "structure_is_by_analogy": true}, {"formula": "Ce2PaSe5", "space_group": "Pnma", "share_of_atoms": 0.191, "formation_energy_eV_per_atom": -2.042, "structure_is_by_analogy": true}, {"formula": "LiCe3Se4", "space_group": "Pm-3m", "share_of_atoms": 0.095, "formation_energy_eV_per_atom": -2.049, "structure_is_from": "Alexandria"}], "energy_above_that_mixture_meV_per_atom": 43}, "notes_on_the_results": {"notes": ["The states at the Fermi level are averaged over about 0.1 eV. Its bands overlap so little that this average may be what gives it most of them, so they and the Sommerfeld coefficient are only rough.", "Through its 6 Se, each Li shares edges with 6 Li, 2 Ce and 4 Pa, and corners with 2 Ce and 4 Pa. Through its 6 Se, Ce shares edges with 6 Li and 6 Pa, and corners with 6 Li. Through its 6 Se, Pa shares edges with 6 Li, 3 Ce and 3 Pa, and corners with 6 Li.", "Any gap is under 0.05 eV, as the valence and conduction bands touch or nearly do. They are at most 0.02 eV apart. r²SCAN puts the filled 5f levels of protactinium too high and the empty ones too low, which can close a gap."]}, "run_times": {"relaxation_and_ground_state": ["The learned potential PET-MAD, first guess at the structure, which DFT may not use (12 atoms): 8 s on 4 vCPUs (AMD EPYC).", "r²SCAN single point (12 atoms, 36 k-points, spin-polarised): 36 s on 4 vCPUs (Intel Xeon).", "r²SCAN single point, 6 runs (light settings): from 8 s (12 atoms, 180 k-points) to 7.4 min (48 atoms, 60 k-points, spin-polarised) on 16 vCPUs (Intel Xeon), summing to 15 min.", "r²SCAN relaxation (12 atoms, 135 k-points, spin-polarised, 7 steps): 7.7 min on 16 vCPUs (Intel Xeon).", "r²SCAN single point, 18 runs (spin-polarised): from 59 s (12 atoms, 180 k-points, light settings) to 37 min (24 atoms, 96 k-points, light settings) on 16 vCPUs (Intel Xeon), summing to 2.6 h.", "r²SCAN single point with band energies (24 atoms, 144 k-points, bands at 133 k-points, spin-polarised): 22 min on 16 vCPUs (Intel Xeon).", "r²SCAN single point with density of states (24 atoms, 32 k-points, 256-point k-mesh for the density of states, spin-polarised): 1.9 min on 16 vCPUs (Intel Xeon).", "r²SCAN+SOC single point with density of states (24 atoms, 32 k-points, 256-point k-mesh for the density of states): 45 min on 16 vCPUs (Intel Xeon).", "Together these used 66 vCPU-hours."]}}